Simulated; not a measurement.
{"formula": "Na3GdBr3Cl3", "space_group": "R3", "property": "band gap", "method": {"name": "HSE06, without phonons or spin–orbit coupling", "program": "dft", "known_error": "In our tests on ten ionic halides to which it gave 4 to 6 eV, HSE06 was 1.1 to 2.6 eV narrower than the measured band gap."}, "notes": ["The least direct gap is taken within one spin.", "HSE06's band edges were sought on its k-mesh, at points where the ground state's bands lie at or near their edges, and where its own levels pointed to a narrower gap. So a place that symmetry doesn't fix is usually taken from those bands, and is only rough.", "HSE06 with spin–orbit coupling isn't set up here for magnets.", "Coordinates of k are in the reciprocal axes of the conventional cell.", "The remaining notes are on the crystal's structure and ground state.", "r²SCAN+rVV10 can choose the wrong magnetic order, or give one to a crystal that really has none."], "caution": "The crystal's structure or ground state is in some doubt; see the notes after the results.", "values": {"band_gap_eV": 5.53, "gap_type": "indirect", "valence_top_at": "near k = (0, 0, 0.33)", "conduction_bottom_at": "zone-boundary point k = (0, 0.5, 1)", "least_direct_gap_eV": 5.7, "least_direct_gap_at": "zone-boundary point k = (0, 0.5, 1)", "band_gap_with_spin_orbit_eV": null}, "structure": {"cell": {"a": 7.082, "c": 19.182}, "sites": [["Na", "3a", 0, 0, 0], ["Na", "3a", 0, 0, 0.1828], ["Na", "3a", 0, 0, 0.4828], ["Gd", "3a", 0, 0, 0.6866], ["Br", "9b", 0.025, 0.6682, 0.2592], ["Cl", "9b", 0.0313, 0.3396, 0.7576]], "relaxed_in": "r²SCAN+rVV10", "starting_structure": "a calculated one, made by putting other elements into a structure from the Materials Project or the Crystallography Open Database and relaxing it with the learned potential PET-OMat"}, "ground_state": {"method": "r²SCAN+rVV10", "program": "dft", "energy_above_hull_meV_per_atom": 31, "band_gap_eV": 3.54, "magnetic_order": "ferromagnetic", "kind_of_order_is_decided_in_this_method": false}, "notes_on_the_results": {"notes": ["Both edges belong to the majority spin.", "The remaining notes are on the crystal's structure and ground state.", "The magnetic order is undecided, since the lowest states are too close to rank with confidence. The spins lie 7.1 Å or more apart and hardly couple, so they would be paramagnetic at all but the lowest temperatures."]}, "run_times": {"this_property": ["HSE06 single point with band energies (10 atoms, 25 k-points, bands at 7 k-points, spin-polarised): 29 s on 16 vCPUs (AMD EPYC)."]}}